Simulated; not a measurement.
{"formula": "BaAgScSe3", "space_group": "P2_1/m", "property": "point defect", "of": {"defect": "Ag vacancy"}, "method": {"name": "HSE06 supercell at one k-point, with the atoms held where r²SCAN+rVV10 left them after a search in PBEsol, and corrected for its size", "program": "VASP 6.6.1, with our DFT code for the band gap and the permittivities, and pydefect 0.10.1 for the correction"}, "notes": ["Charges from +1 to −1 were calculated, in a supercell of 48 atoms whose images lie 10.5 Å apart. There, at one mean-value k-point, away from Γ, VASP relaxed seven defect structures with PBEsol, and then, with r²SCAN+rVV10, the best at each charge that the defect held. A relaxation stops, often at its first step in the second functional, once it is predicted to gain under 4 meV more in the first or 8 meV in the second, and that gain is counted. One that runs out of steps may have up to 50 meV left. The size correction (after Kumagai and Oba) uses a static permittivity of 13.0 to 18.9 by axis.", "A shallow level's depth isn't the hybrid's own, since the model takes its mass and permittivity from the study in r²SCAN.", "The remaining notes are on the crystal's structure and ground state.", "r²SCAN+rVV10 puts Cu's and Ag's filled d levels too high, so such a compound's gap is typically 0.6 to 1.1 eV too narrow, and can close."], "caution": "Some of these results are doubtful; see the notes after them.", "values": {"host_band_gap_eV": 1.41, "stable_charges": [0, -1], "transition_levels": [{"charges": "0/-1", "above_valence_band_eV": 0.03, "below_conduction_band_eV": 1.39, "kind": "shallow acceptor"}]}, "structure": {"cell": {"a": 8.223, "b": 4.133, "c": 9.457, "beta": 107.6}, "sites": [["Ag", "2e", 0.0871, 0.25, 0.0933], ["Ba", "2e", 0.2249, 0.25, 0.7607], ["Sc", "2e", 0.6813, 0.25, 0.6533], ["Se", "2e", 0.1038, 0.25, 0.3732], ["Se", "2e", 0.544, 0.25, 0.3568], ["Se", "2e", 0.7278, 0.25, 0.9533]], "relaxed_in": "r²SCAN+rVV10", "starting_structure": "a calculated one from the Alexandria database"}, "ground_state": {"method": "r²SCAN+rVV10", "program": "our DFT code", "energy_above_hull_meV_per_atom": 0, "magnetic_order": "none"}, "notes_on_the_results": {"notes": ["VASP then ran HSE06 on two of the defect's structures and on the perfect cell, with the atoms held. Those are the states that were stable in r²SCAN or might become so, and the hybrid hasn't tested any other charge. The valence-band top is the perfect cell's highest level, moved by r²SCAN's step from its k-point to the true top, and the gap of 1.4 eV is HSE06's by our DFT code.", "As the Fermi level rises through the gap, the defect's charge goes from 0 to −1. (0/−1) is shallow: no deeper state of its hole was found, and a hydrogen-like model with a calculated band mass of 0.52 free-electron masses binds it by roughly 0.027 eV. No positive state was found to be stable in the gap.", "Counting from the valence-band top, the study from r²SCAN+rVV10's energies, in the same gap, has (0/−1) shallow, about 0.027 eV from the valence-band top by a hydrogen-like model.", "At a charge of −1, its 4 nearest Se (at first 2.61 to 2.85 Å away) move about 0.05 Å inwards, and its 2 nearest Ag (at first 2.81 Å away) move about 0.15 Å inwards.", "In HSE06 some of the charge is in a band at a charge of 0, so that state is left out.", "These further numbers aren't settled. A state at a charge of 0 isn't counted, since some of the charge is in a band. If it is counted, then by HSE06's own states, at 0 and −1, (0/−1) lies 0.04 eV inside the valence band. The energy of so spread a hole depends on the cell. At its one k-point, the perfect crystal's highest filled level lies 0.34 eV below the valence-band top, and the hole gains up to 0.11 eV by exchange with itself.", "Another form of this crystal is 4 meV per atom lower, so this one may be unstable to a distortion that this supercell can't hold."], "on_the_method": {"known_error": "This sort of defect wasn't checked systematically, but donors' levels deeper than 0.1 eV were 0.3 eV from measured ones on average, and anion vacancies' 0.5 eV."}}, "run_times": {"this_property": ["Our DFT code, r²SCAN single point, 2 runs (12 atoms): 12 s (36 k-points) and 22 s (120 k-points) on 4 vCPUs (AMD EPYC).", "Our DFT code, r²SCAN single point with band energies (12 atoms, 80 k-points, bands at 141 k-points): 20 s on 16 vCPUs (AMD EPYC).", "Our DFT code, r²SCAN single point with band energies (12 atoms, 80 k-points, bands at 21 k-points): 25 s on 4 vCPUs (AMD EPYC).", "Our DFT code, HSE06 single point with band energies (12 atoms, 48 k-points, bands at 1 k-point): 3.1 min on 16 vCPUs (AMD EPYC).", "Our DFT code, r²SCAN single point with band energies (12 atoms, 70 k-points, bands at 4 k-points): 17 s on 4 vCPUs (AMD EPYC).", "Our DFT code, r²SCAN DFPT Γ-point phonons, permittivity and Born charges with their ground state (12 atoms, 80 k-points, further k-points of its own for the field's response): 2.4 min on 16 vCPUs (AMD EPYC).", "pydefect, finite-size charge corrections, 8 runs: 2 to 3 s each on 4 vCPUs (AMD EPYC), summing to 18 s.", "Its runs, timed or not, include those on the perfect crystal, and the semilocal search for the defect's structures."]}}